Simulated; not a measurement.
{"series": "Added Cl atoms in amorphous In–Ga oxide (In:Ga = 1:5)", "what_changes": "the site", "about": "These values are gathered from the members' own records, and the series may have further members that aren't given here. A pair of members is compared in the methods that have both. The methods disagree on it if two put it in opposite orders, each by more than any stated margin, and it's otherwise too close to tell if one is within that margin. Signs are counted likewise. A percentage is null where the mean size is within the margin. Agreement between methods doesn't show that they're right.", "quantities": [{"quantity": "the formation energy at charge −1, in eV", "methods_and_checks": ["Plane-wave PAW DFT in our DFT code, in periodic amorphous cells of about 72 metal atoms that a learned potential quenched and r²SCAN relaxed. r²SCAN found the structures, and the hybrids are single points there. DD-PBE0 has 1/ε∞ of exact exchange, and HISS is a double range-separated hybrid. Each site is an O that was chosen at random, apart from its cell's others. \"HSE06, relaxed\" is no single point, but has each structure converged again in HSE06. At each charge DFT relaxed starting structures about the site. Where a first round of those gave a form of the wanted sort, with an even number of electrons, a learned potential proposed more. The lowest form of that sort was taken, which needn't be the lowest in the cell. Where hops were searched, it then settled, step by step, into any lower minimum that it reaches with its charge kept, either over less than 0.2 eV or, if that minimum is no hop away, by a way no higher than its lowest hop. The film wasn't annealed about it. Only the ion Cl⁻ was searched, between the film's atoms or in the place of an O that it pushes out. The first starts lay within about 3.5 Å of the chosen O, and were followed wherever they relaxed to. A formation energy has the Fermi level at the same method's conduction edge, counts Cl from ½Cl₂ at rest, and has Kumagai and Oba's correction for a charge's images. A site that has no such form, as one that traps nothing, has no value. At 30 sites of ten such defects in three compositions, r²SCAN's search was repeated with up to twice the starts and other random shakes. Of their 55 forms, 51 kept their energy within 0.05 eV. The other four differed by 0.3 to 0.5 eV (20 to 35% of r²SCAN's mean gap), two each way, so a search can miss a lower form. In cells four times as large, relaxed again in r²SCAN at the lower cutoff and with no new search, 55 formation energies moved by 0.13 eV, and 39 levels by 0.12 (root mean squares; both about 9% of that gap). Those of charged added O, of two holes and of two trapped electrons moved by up to 0.5. At the same structures, 16 r²SCAN levels differed in VASP by 0.04 eV, and 47 formation energies by 0.08 (root mean squares; 3 and 6% of that gap). No energy or level of this defect in an amorphous film was compared with a measurement, so those and their trends with composition are unchecked. In crystals, the enthalpies of making ZnCl₂, GaCl₃ and InCl₃ from their metals' oxides and Cl₂, with O₂ given off, were compared with measured ones, at 298 K and with r²SCAN's harmonic modes. HSE06's were 0.06 eV off for each Cl (a root mean square; 25% of these small enthalpies), within our bar of 0.2 eV, r²SCAN's 28%, DD-PBE0's 24% and HISS's 9%. HSE06's changes between metals were off by 12% of the measured changes, within our bar of 50%. None has dispersion, which would lower these open crystals, so errors may cancel there. HSE06's gap of amorphous InGaZnO₄ is 21% under measured ones, and DD-PBE0's and HISS's are 8 to 9% over."], "members": [{"member": "cell 1, site 81", "note": "Its own metals are InGa. A form of it settled lower while its hops were searched.", "r²SCAN": -0.52, "HSE06": -0.54, "DD-PBE0": -1.17, "HISS": -1.29, "HSE06, relaxed": -0.57}, {"member": "cell 2, site 98", "note": "Its own metals are In2. A form of it settled lower while its hops were searched.", "r²SCAN": -1.16, "HSE06": -1.09, "DD-PBE0": -1.71, "HISS": -1.79, "HSE06, relaxed": -1.13}, {"member": "cell 3, site 95", "note": "Its own metals are InGa.", "r²SCAN": -0.7, "HSE06": -0.6, "DD-PBE0": -1.15, "HISS": -1.13, "HSE06, relaxed": -0.63}, {"member": "cell 4, site 140", "note": "Its own metals are Ga. A form of it settled lower while its hops were searched.", "r²SCAN": -1.76, "HSE06": -1.59, "DD-PBE0": -2.12, "HISS": -2.05, "HSE06, relaxed": -1.61}, {"member": "cell 5, site 147", "note": "Its own metals are InGa. A form of it settled lower while its hops were searched.", "r²SCAN": -0.88, "HSE06": -1.0, "DD-PBE0": -1.67, "HISS": -1.83, "HSE06, relaxed": -1.05}, {"member": "cell 6, site 101", "note": "Its own metals are Ga2.", "r²SCAN": -0.88, "HSE06": -0.75, "DD-PBE0": -1.29, "HISS": -1.17, "HSE06, relaxed": -0.78}, {"member": "cell 7, site 94", "note": "Its own metals are Ga2. A form of it settled lower while its hops were searched.", "r²SCAN": -0.42, "HSE06": -0.2, "DD-PBE0": -0.69, "HISS": -0.51, "HSE06, relaxed": -0.23}, {"member": "cell 8, site 99", "note": "Its own metals are Ga2.", "r²SCAN": -1.22, "HSE06": -1.08, "DD-PBE0": -1.63, "HISS": -1.56, "HSE06, relaxed": -1.11}], "agreement": {"margin": 0.05, "all methods": {"on_each_member's_sign": {"agree": 8, "disagree": 0}, "on_each_pair's_order": {"agree": 21, "disagree": 4, "too_close_to_tell": 3}}, "HSE06 against r²SCAN": {"on_each_member's_sign": {"agree": 8, "disagree": 0}, "on_each_pair's_order": {"agree": 26, "disagree": 0, "too_close_to_tell": 2}, "mean_difference": 0.0862, "mean_absolute_difference_as_percent_of_the_mean_size": 12.9, "mean_absolute_difference_in_changes_between_members_as_percent_of_their_mean_size": 25.0}, "DD-PBE0 against r²SCAN": {"on_each_member's_sign": {"agree": 8, "disagree": 0}, "on_each_pair's_order": {"agree": 23, "disagree": 1, "too_close_to_tell": 4}, "mean_difference": -0.486, "mean_absolute_difference_as_percent_of_the_mean_size": 51.6, "mean_absolute_difference_in_changes_between_members_as_percent_of_their_mean_size": 38.9}, "HISS against r²SCAN": {"on_each_member's_sign": {"agree": 8, "disagree": 0}, "on_each_pair's_order": {"agree": 21, "disagree": 4, "too_close_to_tell": 3}, "mean_difference": -0.474, "mean_absolute_difference_as_percent_of_the_mean_size": 50.3, "mean_absolute_difference_in_changes_between_members_as_percent_of_their_mean_size": 66.8}, "HSE06, relaxed against r²SCAN": {"on_each_member's_sign": {"agree": 8, "disagree": 0}, "on_each_pair's_order": {"agree": 26, "disagree": 0, "too_close_to_tell": 2}, "mean_difference": 0.0537, "mean_absolute_difference_as_percent_of_the_mean_size": 11.5, "mean_absolute_difference_in_changes_between_members_as_percent_of_their_mean_size": 26.6}}}, {"quantity": "the barrier of the lowest hop found at charge −1 (Cl moves to another place), in eV", "methods_and_checks": ["Plane-wave PAW DFT in our DFT code, in periodic amorphous cells of about 72 metal atoms that a learned potential quenched and r²SCAN relaxed. r²SCAN found the structures, and the hybrids are single points there. DD-PBE0 has 1/ε∞ of exact exchange, and HISS is a double range-separated hybrid. Each site is an O that was chosen at random, apart from its cell's others. \"HSE06, relaxed\" is no single point, but has each structure converged again in HSE06. At each charge DFT relaxed starting structures about the site. Where a first round of those gave a form of the wanted sort, with an even number of electrons, a learned potential proposed more. The lowest form of that sort was taken, which needn't be the lowest in the cell. Where hops were searched, it then settled, step by step, into any lower minimum that it reaches with its charge kept, either over less than 0.2 eV or, if that minimum is no hop away, by a way no higher than its lowest hop. The film wasn't annealed about it. Only the ion Cl⁻ was searched, between the film's atoms or in the place of an O that it pushes out. The first starts lay within about 3.5 Å of the chosen O, and were followed wherever they relaxed to. A hop moves the defect by over 1.5 Å, or changes which anions are bonded to each other. It keeps its charge all the way, and in r²SCAN has a barrier back of at least 0.15 eV. Ways on which the charge leaves for a band weren't aimed at, and don't count. A move of under 2.5 Å counts only if the ion both loses a metal and gains one. Changing places with an O was hardly searched. A hop may only cross the void that it's in, and leaving that can take several times as much, so the lowest doesn't show how mobile it is. A hop's barrier is r²SCAN's highest saddle over the start, with no zero-point energy or correction for images. Where it has several, those within 0.1 eV of that one were tested too, and some lower ones, as where its prefactor is large. Its rate adds the waiting time over any of them that lengthens the wait by a quarter or more in some method. An untested one may still be the slowest. A rate is along that one way, and counts no time in any minimum but the start. A hop's end may fall further. A single hop may be undone, so these aren't the activation energies of diffusion. A hop is a site's lowest of its sort in r²SCAN, even where the defect would sooner ionise. A site has no value where none of that sort was converged, and may have none where its search suggests a lower one, so those that have one needn't be typical. Nor has it one in a method in which the hop is shallow, with a filled level at its start or a counted saddle over the conduction edge or within 0.3 eV of it. Of a site's hops that end with the same sort of bonds among anions, only the lowest counts, and none does where a lower way was left unjoined. At 14 sites of seven such defects in two compositions, r²SCAN's search was repeated with about twice the starts and paths. Two, of F and Cl in an O's place, found lower starts and hadn't ended. Of the others' 14 lowest barriers, eight stayed within 0.05 eV, and six fell, by 3 to 23%, so a lower hop is often missed. Converged again in cells four times as large, in r²SCAN at the lower cutoff, 13 barriers moved by 0.06 eV (root mean square; 4% of their mean), and one of them by about 20%. Another, which moves 26 atoms, didn't converge there. At the same structures, 94 r²SCAN barriers, none of them O₂'s, differed in VASP by 0.05 eV (root mean square; 4% of their mean), and the oxide ion's by 9%. Against the RPA at the same structures, 131 barriers of F, Cl, N₂ and the oxide ion differed by 8% in r²SCAN, 4% in HSE06, 5% in DD-PBE0 and 14% in HISS (root mean squares, over their mean of 1.3 eV). These defects' prefactors weren't tested, and nor was the harmonic approximation. We know of no measured barrier or rate that is surely this defect's, so these values are unchecked."], "members": [{"member": "cell 1, site 81", "note": "Its own metals are InGa. It starts from a lower form than the first search's, into which it settled.", "r²SCAN": 1.47, "HSE06": 1.55, "DD-PBE0": 1.57, "HISS": 1.62, "HSE06, relaxed": 1.55}, {"member": "cell 3, site 95", "note": "Its own metals are InGa.", "r²SCAN": 1.02, "HSE06": 1.04, "DD-PBE0": 1.05, "HISS": 1.1, "HSE06, relaxed": 1.04}, {"member": "cell 4, site 140", "note": "Its own metals are Ga. It starts from a lower form than the first search's, into which it settled.", "r²SCAN": 1.02, "HSE06": 1.1, "DD-PBE0": 1.14, "HISS": 1.26, "HSE06, relaxed": 1.11}, {"member": "cell 5, site 147", "note": "Its own metals are InGa. It starts from a lower form than the first search's, into which it settled.", "r²SCAN": 0.49, "HSE06": 0.55, "DD-PBE0": 0.57, "HISS": 0.62, "HSE06, relaxed": 0.56}, {"member": "cell 6, site 101", "note": "Its own metals are Ga2.", "r²SCAN": 0.43, "HSE06": 0.43, "DD-PBE0": 0.42, "HISS": 0.43, "HSE06, relaxed": 0.43}, {"member": "cell 7, site 94", "note": "Its own metals are Ga2. It starts from a lower form than the first search's, into which it settled.", "r²SCAN": 1.9, "HSE06": 1.75, "DD-PBE0": 1.69, "HISS": 1.61, "HSE06, relaxed": 1.76}, {"member": "cell 8, site 99", "note": "Its own metals are Ga2.", "r²SCAN": 2.41, "HSE06": 2.51, "DD-PBE0": 2.57, "HISS": 2.75, "HSE06, relaxed": 2.51}], "agreement": {"margin": 0.05, "all methods": {"on_each_member's_sign": {"agree": 7, "disagree": 0}, "on_each_pair's_order": {"agree": 19, "disagree": 0, "too_close_to_tell": 2}}, "HSE06 against r²SCAN": {"on_each_member's_sign": {"agree": 7, "disagree": 0}, "on_each_pair's_order": {"agree": 20, "disagree": 0, "too_close_to_tell": 1}, "mean_difference": 0.0271, "mean_absolute_difference_as_percent_of_the_mean_size": 5.6, "mean_absolute_difference_in_changes_between_members_as_percent_of_their_mean_size": 10.5}, "DD-PBE0 against r²SCAN": {"on_each_member's_sign": {"agree": 7, "disagree": 0}, "on_each_pair's_order": {"agree": 20, "disagree": 0, "too_close_to_tell": 1}, "mean_difference": 0.0386, "mean_absolute_difference_as_percent_of_the_mean_size": 8.1, "mean_absolute_difference_in_changes_between_members_as_percent_of_their_mean_size": 15.6}, "HISS against r²SCAN": {"on_each_member's_sign": {"agree": 7, "disagree": 0}, "on_each_pair's_order": {"agree": 19, "disagree": 0, "too_close_to_tell": 2}, "mean_difference": 0.0929, "mean_absolute_difference_as_percent_of_the_mean_size": 14.1, "mean_absolute_difference_in_changes_between_members_as_percent_of_their_mean_size": 26.5}, "HSE06, relaxed against r²SCAN": {"on_each_member's_sign": {"agree": 7, "disagree": 0}, "on_each_pair's_order": {"agree": 20, "disagree": 0, "too_close_to_tell": 1}, "mean_difference": 0.0314, "mean_absolute_difference_as_percent_of_the_mean_size": 5.7, "mean_absolute_difference_in_changes_between_members_as_percent_of_their_mean_size": 10.4}}}]}